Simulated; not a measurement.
{"formula": "InCl2", "space_group": "Pnna", "property": "refractive index and optical absorption", "method": {"name": "r²SCAN+rVV10 by independent particles, moved to HSE06's gap, without excitons, local fields, phonons or spin–orbit coupling", "program": "dft", "known_error": "In our tests on 54 crystals with direct gaps over 1.2 eV, it missed the refractive index measured below the gap by 3% on average, while Abbe numbers were about a quarter too high, and absorption near the edge was often only half the measured."}, "notes": ["The onsets share the error of HSE06's gap. In our tests on 31 oxides and halides of Zn, Cd, Ga, In, Ge, Sn or Sb, HSE06's gap was nearly always narrower than the measured one, by 0.55 eV on average.", "The remaining notes are on the crystal's structure and ground state.", "The gap of a halide in r²SCAN+rVV10 is typically 25 to 35% too narrow, by our tests."], "structure": {"cell": {"a": 7.658, "b": 9.663, "c": 9.77}, "sites": [["In", "4c", 0.25, 0, 0.1863], ["In", "4d", 0.6879, 0.25, 0.25], ["Cl", "8e", 0.002, 0.0525, 0.323], ["Cl", "8e", 0.1525, 0.688, 0.4517]], "relaxed_in": "r²SCAN+rVV10", "starting_structure": "a calculated one from the Materials Project"}, "values": {"refractive_index_at_long_wavelengths": 1.9, "electronic_permittivity": 3.6, "refractive_index_at_589_nm": 1.96, "refractive_index_at_589_nm_by_polarisation": {"along a": 2.0, "along b": 1.94, "along c": 1.95}, "birefringence_at_long_wavelengths": 0.05, "birefringence_at_589_nm": 0.061, "abbe_number": 18, "onset_of_direct_absorption_at_1_per_μm_eV": 3.72, "onset_above_band_gap_eV": 0.31, "onset_of_direct_absorption_at_10_per_μm_eV": 3.85, "direct_absorption_at_589_nm_per_μm": 0, "efficiency_of_an_ideal_solar_cell_0.5_μm_thick_by_direct_absorption_percent": 0.7}, "measured": ["Measured on InCl2 (phase not stated): refractive index 1.726."], "ground_state": {"method": "r²SCAN+rVV10", "program": "dft", "energy_above_hull_meV_per_atom": 54, "magnetic_order": "none"}, "notes_on_the_results": {"notes": ["Every transition is moved up by 0.64 eV, which makes the least direct gap 3.41 eV, as in HSE06. That is also its band gap.", "The transition across r²SCAN+rVV10's least direct gap, at Γ, is forbidden or nearly so: its Kane energy 2|p|²/m is under 0.01 eV. The first transition at that point whose mean Kane energy is 1 eV or more lies 1.52 eV higher.", "Direct absorption that is under 1 per μm, but can still matter in a thick piece, begins at the least direct gap of 3.41 eV.", "Some polarisation reaches 1 per μm at 3.53 eV, and at 3.77 eV all of them do, a spread of 0.23 eV. By axis, it is first reached at 3.77 eV along a, 3.53 eV along b and 3.75 eV along c.", "Up to 10 eV, the mean ε₂, smoothed by 0.1 eV, has peaks of 1.9 at 4.2 eV, 4.9 at 5.9 eV, 4.9 at 7.4 eV and 3.2 at 9.7 eV.", "The remaining notes are on the crystal's structure and ground state.", "Another structure of this formula, one built by analogy with a form of TlCl₂, in space group I4_1/a, lies 9 meV per atom below the crystal."]}, "run_times": {"this_property": ["HSE06 single point with band energies (24 atoms, 3×3×3 k-mesh, bands at 8 k-points): 22 s on 32 vCPUs (AMD EPYC).", "r²SCAN+rVV10 single point with independent-particle optics (24 atoms, 24 k-points, 12-point k-mesh for the optics, 234 bands, k·p interpolation between the k-points): 4.4 min on 4 vCPUs (Intel Xeon).", "r²SCAN+rVV10 single point with independent-particle optics (24 atoms, 24 k-points, 1 k-point for the optics, 53 empty bands): 91 s on 4 vCPUs (Intel Xeon).", "Together these used 35 vCPU-minutes."]}}